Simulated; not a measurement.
{"formula": "Cs3As", "space_group": "P6_3cm", "property": "the gap in a hybrid made for molecules, with unscreened exchange at long range", "method": {"name": "a long-range corrected hybrid, starting from the crystal as relaxed in r²SCAN+rVV10", "program": "dft", "settings": {"hybrid": "CAM-B3LYP"}, "run_in": "CAM-B3LYP", "as_run": ["The DFT code calculated the crystal as relaxed in r²SCAN+rVV10, with no atom moved, in CAM-B3LYP, which has 19% exact exchange at short range and 65% at long range, with parameters fitted to molecules."], "in_general": "CAM-B3LYP (Yanai et al., 2004) and LC-ωPBE (Vydrov and Scuseria, 2006) lack a crystal's screening. Spin–orbit coupling and zero-point motion are left out. Allowing for those, in our tests CAM-B3LYP's gaps were 1 to 3 eV too wide in semiconductors and main-group oxides, and LC-ωPBE's 4 to 5, reaching 5 and 7 with partly filled d shells. CAM-B3LYP was within about 1 eV in alkali halides and alkaline-earth fluorides. The DFT code gives the levels and the moments. Our own scripts find the band edges, taking levels between the k-mesh's points from a like hybrid of shorter range."}, "notes": ["The DFT code calculated the crystal as relaxed in r²SCAN+rVV10, with no atom moved, in CAM-B3LYP, which has 19% exact exchange at short range and 65% at long range, with parameters fitted to molecules."], "structure": {"cell": {"a": 10.652, "c": 11.097}, "sites": [["Cs", "2a", 0, 0, 0], ["Cs", "4b", "1/3", "2/3", 0.1554], ["Cs", "6c", 0.29, 0, 0.2556], ["Cs", "6c", 0.3705, 0, 0.926], ["As", "6c", 0.3271, 0, 0.5894]], "relaxed_in": "r²SCAN+rVV10", "starting_structure": "a measured one from the Crystallography Open Database"}, "values": {"band_gap_by_CAM-B3LYP_in_eV": 2.85}, "notes_on_the_results": {"notes": ["Band gap (CAM-B3LYP): 2.85 eV, indirect, from M to Γ. The least direct gap is 2.92 eV, at Γ. r²SCAN+rVV10's own gap is 0.39 eV, from a point near k = (0.25, 0, 0) to Γ, and its least direct gap is 0.40 eV. Here k is in the reciprocal axes of the conventional cell."]}, "run_times": {"this_calculation": ["CAM-B3LYP single point (24 atoms, 2×2×2 k-mesh): 90 s on 32 vCPUs (AMD EPYC).", "The DFT code, double-range-separated hybrid single point with band energies (24 atoms, 2×2×2 k-mesh, bands at 4 k-points): 2.4 min on 32 vCPUs (AMD EPYC).", "Together these used 2.1 vCPU-hours."]}}